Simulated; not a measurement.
{"formula": "HgAl2Se4", "space_group": "I-4", "property": "point defect", "of": {"defect": "Mg on Al's site", "site": ["Al", "2c", 0, 0.5, 0.25]}, "method": {"name": "HSE06 supercell at one k-point, with the atoms held where r²SCAN left them after a search in PBEsol, and corrected for its size", "program": "VASP 6.6.1, with our DFT code for the band gap and the permittivities, and pydefect 0.10.1 for the correction", "known_error": "Only two deep acceptors' levels were checked, which were 0.06 and 0.13 eV deeper than measured; it binds localised holes less deeply than our study in r²SCAN, by up to 2 eV in the widest gaps."}, "notes": ["This Mg has no valence electron left to give once the defect's charge is −1, so at +1 and +3 the further holes are on the host's atoms. Only the nearest neighbours are listed, so longer bonds may be left out.", "The remaining notes are on the crystal's structure and ground state.", "The gap in r²SCAN is typically 20 to 30% too narrow, by our tests.", "With spin–orbit coupling a gap in r²SCAN is usually too narrow, so it needn't be nearer the real one than the gap without."], "caution": "Some of these results are doubtful; see the notes after them.", "structure": {"cell": {"a": 5.811, "c": 10.819}, "sites": [["Hg", "2a", 0, 0, 0], ["Al", "2b", 0, 0, 0.5], ["Al", "2c", 0, 0.5, 0.25], ["Se", "8g", 0.2279, 0.2307, 0.6377]], "relaxed_in": "r²SCAN", "starting_structure": "a measured one from the Crystallography Open Database"}, "values": {"host_band_gap_eV": 2.41, "stable_charges": null, "transition_levels": [{"charges": "+3/+1", "above_valence_band_eV": null, "below_conduction_band_eV": null}, {"charges": "+1/0", "above_valence_band_eV": null, "below_conduction_band_eV": null}, {"charges": "0/-1", "above_valence_band_eV": null, "below_conduction_band_eV": null}]}, "ground_state": {"method": "r²SCAN", "program": "our DFT code", "energy_above_hull_meV_per_atom": 0, "magnetic_order": "none"}, "notes_on_the_results": {"notes": ["Charges from +3 to −1 were calculated, in a supercell of 56 atoms whose images lie 11.6 Å apart. There, at one mean-value k-point, away from Γ, VASP relaxed 21 defect structures with PBEsol, and then, with r²SCAN, the best at each charge that the defect held. A relaxation stops, often at its first step in the second functional, once it is predicted to gain under 4 meV more in the first or 8 meV in the second, and that gain is counted. One that runs out of steps may have up to 50 meV left. The size correction (after Kumagai and Oba) uses a static permittivity of 10.0 to 11.5 by axis. Of two sites it is on the one that is lowest at a charge of −1, by 0.02 eV in PBEsol. Its other charges were started only there, and on another site its levels may differ.", "VASP then ran HSE06 on four of the defect's structures and on the perfect cell, with the atoms held. Those are the states that were stable in r²SCAN or might become so, and the hybrid hasn't tested any other charge. The valence-band top is the perfect cell's highest level, moved by r²SCAN's step from its k-point to the true top, and the gap of 2.4 eV is HSE06's by our DFT code. These values leave out spin–orbit coupling, which narrows the ground state's gap by 0.12 eV.", "As the Fermi level rises through the gap, the defect's charge seems to go from +3 to +1, then 0, then −1. (+3/+1) isn't settled, and came out 0.29 eV above the valence-band top and 2.12 eV below the conduction-band bottom. It takes more than one electron at once, and there the charge +2 lies at most 0.29 eV higher (which is what a free hole adds to the charge of +1), so the size of any negative U isn't known. (+1/0) isn't settled: at a charge of 0, the study in r²SCAN, with self-interaction taken out, traps its hole, and the hybrid binds it less than that study does, and by under 0.6 eV if at all, on a structure from that study. The charge of +1 may not be stable at all, since the state at a charge of 0 may lie lower. (0/−1) isn't settled: at a charge of 0, the study in r²SCAN, with self-interaction taken out, traps its hole, and the hybrid binds it less than that study does, and by under 0.6 eV if at all, on a structure from that study. Whatever that state's energy, the charges +1 and −1 cross 0.33 eV above the valence-band top and 2.08 eV below the conduction-band bottom, so the acceptor level is at least that deep.", "Counting from the valence-band top, the study from r²SCAN's energies, in the same gap, has (+3/0) unsettled at 0.07 eV; (0/−1) at 0.66 eV. That study's energy at a charge of 0 isn't plain r²SCAN's, whose self-interaction tends to spread a carrier. The trapped hole's energy is taken from its orbital, as calculated in the same structure without that carrier.", "At a charge of −1, it has 4 Se at 2.55 Å, where Al had 4 Se at 2.40 Å. At a charge of +1, it has 4 Se at 2.51 to 2.69 Å, where Al had 4 Se at 2.40 Å, and lies 0.3 Å off the site, and one Se atom has moved 1.1 Å off its site, and two Se have formed a bond of 2.41 Å. At a charge of +3, it has 3 Se at 2.47 to 2.60 Å, where Al had 4 Se at 2.40 Å (of which 1 Se is now 3.55 Å away), and lies 1.1 Å off the site, and one Se atom has moved 1.8 Å off its site, and two Se have formed a bond of 2.37 Å.", "With self-interaction taken out, the study in r²SCAN traps a hole 0.66 eV from the valence-band top, at a charge of 0. Methods can differ by half an eV or more on such a carrier, even on one structure.", "That near the valence-band top, and at so high a charge, (+3/+1) may not lie in the gap at all, given the error of the correction for the cell's size.", "These further numbers aren't settled. A state at a charge of 0 isn't counted, since a carrier is bound less than in r²SCAN with its self-interaction taken out. If it is counted, then by HSE06's own states, at +3, +1, 0 and −1, (+1/0) lies 0.30 eV above the valence-band top, and (0/−1) lies 0.36 eV above the valence-band top.", "HSE06 often makes so wide a gap too narrow, by a few tenths of an eV or, in the widest, by over 2 eV, so levels may lie further from one edge or both than is given, and one just inside the true gap may be missed.", "The remaining notes are on the crystal's structure and ground state.", "Learned potentials relaxed some other structures of this formula and put them higher, and DFT didn't calculate them, so one may still be lower."]}, "run_times": {"this_property": ["Our DFT code, r²SCAN single point (7 atoms, 4×4×4 k-mesh): 8 s on 4 vCPUs (Intel Xeon).", "Our DFT code, HSE06 single point with band energies (7 atoms, 4×4×4 k-mesh, bands at 1 k-point): 36 s on 16 vCPUs (Intel Xeon).", "Our DFT code, r²SCAN single point with band energies (7 atoms, 5×5×5 k-mesh, bands at 4 k-points): 9 s on 4 vCPUs (Intel Xeon).", "Our DFT code, r²SCAN DFPT Γ-point phonons, permittivity and Born charges with their ground state (7 atoms, 75 k-points, 7×7×7 k-mesh for the density and further k-points of its own for the field's response): 49 s on 16 vCPUs (AMD EPYC).", "pydefect, finite-size charge corrections, 31 runs: 2 to 5 s each on 4 vCPUs, summing to 72 s.", "Its runs, timed or not, include those on the perfect crystal, and the semilocal search for the defect's structures."]}}